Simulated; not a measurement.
{"series": "addition to dangling bonds, as the reaction changes (crystal: Si; face: (001)-2×1 with rebonded SB steps; cover of the other sites: H; at the two atoms of the upper terrace's last dimer (bare Si and bare Si))", "what_changes": "the reaction", "about": "These values are gathered from the members' own records, and the series may have further members that aren't given here. A pair of members is compared in the methods that have both. The methods disagree on it if two put it in opposite orders, each by more than any stated margin, and it's otherwise too close to tell if one is within that margin. Signs are counted likewise. A percentage is null where the mean size is within the margin. Agreement between methods doesn't show that they're right.", "quantities": [{"quantity": "the barrier from the lowest earlier minimum on the surface to the saddle, in eV"}, {"quantity": "the largest rise on the whole way from the reactants to the products, any desorption included, in eV", "methods_and_checks": ["Plane-wave PAW DFT on slabs in the DFT code, with no zero-point terms. A learned potential proposed the structures, r²SCAN+rVV10 converged them, and any other method is a single point on those. This sort of step missed our check against measurements. Against the measured activation energy of acetylene's sticking on Si(001), with zero-point terms added and the lowest of our mechanisms, r²SCAN+rVV10 was 0.50 eV too low (311% of its size). On the same structures the error was 0.48 eV (302%) in HSE06-D3(BJ), 0.41 eV (255%) in rev-vdW-DF2, 0.01 eV (6%) in RPBE. An apparent activation energy of sticking is only a rough measure of the saddle's energy from the gas. RPBE has no dispersion term, so can put a state that dispersion binds, as it does a large adsorbed molecule, far too high. The methods' agreement is therefore also counted without it. A value “on a cluster” is a hybrid's on the slab, corrected to the named method on a cluster that is cut from it, and so isn't independent of that hybrid's."], "members": [{"member": "C₂H₂(g) → C₂H₂*", "note": "Its own record says why its value may be off, so it's left out here."}, {"member": "C₂H₄(g) → C₂H₄*", "r²SCAN+rVV10": 0.01, "CCSD(T) on a cluster": 0.08, "HSE06-D3(BJ)": 0.04, "rev-vdW-DF2": 0.02, "RPBE": 0.0, "ωB97M-V on a cluster": 0.11}, {"member": "GeCl₂(g) → GeCl₂*", "note": "Its own record lists a doubt. Its barrier counts from a state that already has one of the new bonds, so its saddle is only the later part's.", "r²SCAN+rVV10": 0.34, "HSE06-D3(BJ)": 0.35, "rev-vdW-DF2": 0.33, "RPBE": 0.12, "ωB97M-V on a cluster": 0.35}, {"member": "GeH₂(g) → GeH₂*", "note": "No saddle was found.", "r²SCAN+rVV10": 0.0}, {"member": "SiCl₂(g) → SiCl₂*", "note": "No saddle was found.", "r²SCAN+rVV10": 0.0}, {"member": "SiHCl(g) → SiHCl*", "note": "No saddle was found.", "r²SCAN+rVV10": 0.0}, {"member": "SiH₂(g) → SiH₂*", "note": "No saddle was found. Its own record lists a doubt.", "r²SCAN+rVV10": 0.0}], "agreement": {"margin": 0.03, "all methods but CCSD(T) on a cluster and RPBE and ωB97M-V on a cluster": {"on_each_member's_sign": {"agree": 1, "disagree": 0, "too_close_to_tell": 1}, "on_each_pair's_order": {"agree": 1, "disagree": 0}}, "all methods": {"on_each_member's_sign": {"agree": 1, "disagree": 0, "too_close_to_tell": 1}, "on_each_pair's_order": {"agree": 1, "disagree": 0}}, "HSE06-D3(BJ) against r²SCAN+rVV10": {"on_each_member's_sign": {"agree": 1, "disagree": 0, "too_close_to_tell": 1}, "on_each_pair's_order": {"agree": 1, "disagree": 0}, "mean_difference": 0.02, "mean_absolute_difference_as_percent_of_the_mean_size": 11.4, "mean_absolute_difference_in_changes_between_members_as_percent_of_their_mean_size": 6.1}, "rev-vdW-DF2 against r²SCAN+rVV10": {"on_each_member's_sign": {"agree": 1, "disagree": 0, "too_close_to_tell": 1}, "on_each_pair's_order": {"agree": 1, "disagree": 0}, "mean_difference": 0.0, "mean_absolute_difference_as_percent_of_the_mean_size": 5.7, "mean_absolute_difference_in_changes_between_members_as_percent_of_their_mean_size": 6.1}, "RPBE against r²SCAN+rVV10": {"on_each_member's_sign": {"agree": 1, "disagree": 0, "too_close_to_tell": 1}, "on_each_pair's_order": {"agree": 1, "disagree": 0}, "mean_difference": -0.115, "mean_absolute_difference_as_percent_of_the_mean_size": 65.7, "mean_absolute_difference_in_changes_between_members_as_percent_of_their_mean_size": 63.6}, "ωB97M-V on a cluster against r²SCAN+rVV10": {"on_each_member's_sign": {"agree": 1, "disagree": 0, "too_close_to_tell": 1}, "on_each_pair's_order": {"agree": 1, "disagree": 0}, "mean_difference": 0.055, "mean_absolute_difference_as_percent_of_the_mean_size": 31.4, "mean_absolute_difference_in_changes_between_members_as_percent_of_their_mean_size": 27.3}}}, {"quantity": "the saddle's energy from the gas, in eV", "methods_and_checks": ["Plane-wave PAW DFT on slabs in the DFT code, with no zero-point terms. A learned potential proposed the structures, r²SCAN+rVV10 converged them, and any other method is a single point on those. This sort of step missed our check against measurements. Against the measured activation energy of acetylene's sticking on Si(001), with zero-point terms added and the lowest of our mechanisms, r²SCAN+rVV10 was 0.50 eV too low (311% of its size). On the same structures the error was 0.48 eV (302%) in HSE06-D3(BJ), 0.41 eV (255%) in rev-vdW-DF2, 0.01 eV (6%) in RPBE. An apparent activation energy of sticking is only a rough measure of the saddle's energy from the gas. RPBE has no dispersion term, so can put a state that dispersion binds, as it does a large adsorbed molecule, far too high. The methods' agreement is therefore also counted without it. A value “on a cluster” is a hybrid's on the slab, corrected to the named method on a cluster that is cut from it, and so isn't independent of that hybrid's."], "members": [{"member": "C₂H₂(g) → C₂H₂*", "note": "Its own record says why its value may be off, so it's left out here."}, {"member": "C₂H₄(g) → C₂H₄*", "r²SCAN+rVV10": -0.49, "CCSD(T) on a cluster": -0.18, "HSE06-D3(BJ)": -0.48, "rev-vdW-DF2": -0.45, "RPBE": -0.04, "ωB97M-V on a cluster": -0.39}, {"member": "GeCl₂(g) → GeCl₂*", "note": "Its own record lists a doubt. Its barrier counts from a state that already has one of the new bonds, so its saddle is only the later part's.", "r²SCAN+rVV10": -1.05, "HSE06-D3(BJ)": -1.13, "rev-vdW-DF2": -0.96, "RPBE": -0.45, "ωB97M-V on a cluster": -1.02}, {"member": "GeH₂(g) → GeH₂*", "note": "A path with no barrier was found."}, {"member": "SiCl₂(g) → SiCl₂*", "note": "A path with no barrier was found."}, {"member": "SiHCl(g) → SiHCl*", "note": "A path with no barrier was found."}, {"member": "SiH₂(g) → SiH₂*", "note": "A path with no barrier was found."}], "agreement": {"margin": 0.03, "all methods but CCSD(T) on a cluster and RPBE and ωB97M-V on a cluster": {"on_each_member's_sign": {"agree": 2, "disagree": 0}, "on_each_pair's_order": {"agree": 1, "disagree": 0}}, "all methods": {"on_each_member's_sign": {"agree": 2, "disagree": 0}, "on_each_pair's_order": {"agree": 1, "disagree": 0}}, "HSE06-D3(BJ) against r²SCAN+rVV10": {"on_each_member's_sign": {"agree": 2, "disagree": 0}, "on_each_pair's_order": {"agree": 1, "disagree": 0}, "mean_difference": -0.035, "mean_absolute_difference_as_percent_of_the_mean_size": 5.8, "mean_absolute_difference_in_changes_between_members_as_percent_of_their_mean_size": 16.1}, "rev-vdW-DF2 against r²SCAN+rVV10": {"on_each_member's_sign": {"agree": 2, "disagree": 0}, "on_each_pair's_order": {"agree": 1, "disagree": 0}, "mean_difference": 0.065, "mean_absolute_difference_as_percent_of_the_mean_size": 8.4, "mean_absolute_difference_in_changes_between_members_as_percent_of_their_mean_size": 8.9}, "RPBE against r²SCAN+rVV10": {"on_each_member's_sign": {"agree": 2, "disagree": 0}, "on_each_pair's_order": {"agree": 1, "disagree": 0}, "mean_difference": 0.525, "mean_absolute_difference_as_percent_of_the_mean_size": 68.2, "mean_absolute_difference_in_changes_between_members_as_percent_of_their_mean_size": 26.8}, "ωB97M-V on a cluster against r²SCAN+rVV10": {"on_each_member's_sign": {"agree": 2, "disagree": 0}, "on_each_pair's_order": {"agree": 1, "disagree": 0}, "mean_difference": 0.065, "mean_absolute_difference_as_percent_of_the_mean_size": 8.4, "mean_absolute_difference_in_changes_between_members_as_percent_of_their_mean_size": 12.5}}}, {"quantity": "the reaction energy, in eV", "methods_and_checks": ["Plane-wave PAW DFT on slabs in the DFT code, with no zero-point terms. A learned potential proposed the structures, r²SCAN+rVV10 converged them, and any other method is a single point on those. This sort of step missed our check against measurements. Against the measured activation energy of acetylene's sticking on Si(001), with zero-point terms added and the lowest of our mechanisms, r²SCAN+rVV10 was 0.50 eV too low (311% of its size). On the same structures the error was 0.48 eV (302%) in HSE06-D3(BJ), 0.41 eV (255%) in rev-vdW-DF2, 0.01 eV (6%) in RPBE. An apparent activation energy of sticking is only a rough measure of the saddle's energy from the gas. RPBE has no dispersion term, so can put a state that dispersion binds, as it does a large adsorbed molecule, far too high. The methods' agreement is therefore also counted without it. A value “on a cluster” is a hybrid's on the slab, corrected to the named method on a cluster that is cut from it, and so isn't independent of that hybrid's."], "members": [{"member": "C₂H₂(g) → C₂H₂*", "note": "Its own record lists a doubt. Its barrier counts from a state that already has one of the new bonds, so its saddle is only the later part's.", "r²SCAN+rVV10": -3.11, "CCSD(T) on a cluster": -2.86, "HSE06-D3(BJ)": -3.17, "rev-vdW-DF2": -2.88, "RPBE": -2.55, "ωB97M-V on a cluster": -3.11}, {"member": "C₂H₄(g) → C₂H₄*", "r²SCAN+rVV10": -2.37, "CCSD(T) on a cluster": -2.18, "HSE06-D3(BJ)": -2.42, "rev-vdW-DF2": -2.15, "RPBE": -1.76, "ωB97M-V on a cluster": -2.44}, {"member": "GeCl₂(g) → GeCl₂*", "note": "Its own record lists a doubt. Its barrier counts from a state that already has one of the new bonds, so its saddle is only the later part's.", "r²SCAN+rVV10": -1.91, "HSE06-D3(BJ)": -1.95, "rev-vdW-DF2": -1.53, "RPBE": -1.15, "ωB97M-V on a cluster": -1.71}, {"member": "GeH₂(g) → GeH₂*", "r²SCAN+rVV10": -3.22, "CCSD(T) on a cluster": -2.92, "HSE06-D3(BJ)": -3.16, "rev-vdW-DF2": -2.8, "RPBE": -2.51, "ωB97M-V on a cluster": -2.94}, {"member": "SiCl₂(g) → SiCl₂*", "r²SCAN+rVV10": -2.83, "CCSD(T) on a cluster": -2.56, "HSE06-D3(BJ)": -2.85, "rev-vdW-DF2": -2.41, "RPBE": -2.03, "ωB97M-V on a cluster": -2.54}, {"member": "SiHCl(g) → SiHCl*", "r²SCAN+rVV10": -3.39, "CCSD(T) on a cluster": -3.04, "HSE06-D3(BJ)": -3.36, "rev-vdW-DF2": -2.96, "RPBE": -2.65, "ωB97M-V on a cluster": -3.07}, {"member": "SiH₂(g) → SiH₂*", "note": "Its own record lists a doubt.", "r²SCAN+rVV10": -3.82, "CCSD(T) on a cluster": -3.44, "HSE06-D3(BJ)": -3.78, "rev-vdW-DF2": -3.43, "RPBE": -3.21, "ωB97M-V on a cluster": -3.5}], "agreement": {"margin": 0.03, "all methods but CCSD(T) on a cluster and RPBE and ωB97M-V on a cluster": {"on_each_member's_sign": {"agree": 7, "disagree": 0}, "on_each_pair's_order": {"agree": 20, "disagree": 1}}, "all methods": {"on_each_member's_sign": {"agree": 7, "disagree": 0}, "on_each_pair's_order": {"agree": 19, "disagree": 2}}, "HSE06-D3(BJ) against r²SCAN+rVV10": {"on_each_member's_sign": {"agree": 7, "disagree": 0}, "on_each_pair's_order": {"agree": 20, "disagree": 0, "too_close_to_tell": 1}, "mean_difference": -0.00571, "mean_absolute_difference_as_percent_of_the_mean_size": 1.5, "mean_absolute_difference_in_changes_between_members_as_percent_of_their_mean_size": 7.5}, "rev-vdW-DF2 against r²SCAN+rVV10": {"on_each_member's_sign": {"agree": 7, "disagree": 0}, "on_each_pair's_order": {"agree": 20, "disagree": 1}, "mean_difference": 0.356, "mean_absolute_difference_as_percent_of_the_mean_size": 12.1, "mean_absolute_difference_in_changes_between_members_as_percent_of_their_mean_size": 12.9}, "RPBE against r²SCAN+rVV10": {"on_each_member's_sign": {"agree": 7, "disagree": 0}, "on_each_pair's_order": {"agree": 20, "disagree": 1}, "mean_difference": 0.684, "mean_absolute_difference_as_percent_of_the_mean_size": 23.2, "mean_absolute_difference_in_changes_between_members_as_percent_of_their_mean_size": 14.1}, "ωB97M-V on a cluster against r²SCAN+rVV10": {"on_each_member's_sign": {"agree": 7, "disagree": 0}, "on_each_pair's_order": {"agree": 19, "disagree": 2}, "mean_difference": 0.191, "mean_absolute_difference_as_percent_of_the_mean_size": 7.2, "mean_absolute_difference_in_changes_between_members_as_percent_of_their_mean_size": 23.3}, "CCSD(T) on a cluster against r²SCAN+rVV10": {"on_each_member's_sign": {"agree": 6, "disagree": 0}, "on_each_pair's_order": {"agree": 15, "disagree": 0}, "mean_difference": 0.29, "mean_absolute_difference_as_percent_of_the_mean_size": 9.3, "mean_absolute_difference_in_changes_between_members_as_percent_of_their_mean_size": 14.2}}}]}